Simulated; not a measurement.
{"formula": "TiPSe", "space_group": "Immm", "property": "relaxed structure and formation energy", "method": {"name": "r²SCAN", "program": "dft", "known_error": "On compounds other than oxides and halides in our tests, it missed measured formation enthalpies by 0.06 eV per atom and volumes by 1.6% on average. Its competing phases and elements may have used any of our builds. Put on one zero, their energies agreed within 0.13 meV per atom in nine of ten, but about one magnetic run in fifty ended in another state."}, "notes": ["A learned potential took the relaxation's first steps, and DFT finished it. No distortion of lower symmetry was looked for, except any that an order of spins or orbitals brings, so the crystal may be unstable against one.", "The hull is built from a list of measured and predicted phases of these elements, in the same method. Most of those were relaxed by a learned potential and then loosely by DFT, which in a few left the potential's cell as it was.", "In our tests the cohesive energies of 22 transition metals missed by 0.4 eV per atom on average, and a compound carries its elements' errors in proportion.", "The states at the Fermi level are averaged over about 0.1 eV.", "Our list of phases has no other structure of this formula, so none was compared."], "values": {"formation_energy_eV_per_atom": -1.05, "energy_above_hull_meV_per_atom": 41, "cohesive_energy_eV_per_atom": 4.58, "band_gap_eV": 0.0, "states_at_fermi_level_per_eV_per_atom": 0.14, "unenhanced_sommerfeld_coefficient_mJ_per_K2_per_mol_of_atoms": 0.33, "density_g_per_cm3": 5.25, "volume_Å3_per_atom": 16.65, "magnetic_order": "none", "dimensions_of_bonding": 3, "is_polar": false, "nearest_neighbours_Å": {"P–P": 2.29, "Ti–P": 2.6, "Ti–Se": 2.62}, "neighbours": {"Ti": "4 P at 2.60 Å, 4 Se (2 at 2.62 and 2 at 2.65 Å) and 1 Ti at 2.99 Å", "P": "2 P at 2.29 and 2.56 Å and 4 Ti at 2.60 Å", "Se": "4 Ti (2 at 2.62 and 2 at 2.65 Å) and 4 Se at 3.10 Å"}, "lowest_mixture_of_other_formulas": [{"formula": "TiP2", "space_group": "Pnma", "share_of_atoms": 0.5, "formation_energy_eV_per_atom": -0.884, "structure_is_from": "the Materials Project"}, {"formula": "TiSe2", "space_group": "P-3m1", "share_of_atoms": 0.5, "formation_energy_eV_per_atom": -1.297, "structure_is_from": "the Materials Project"}], "energy_above_that_mixture_meV_per_atom": 41}, "structure": {"cell": {"a": 3.402, "b": 4.852, "c": 12.105}, "sites": [["Ti", "4i", 0, 0, 0.3766], ["P", "4g", 0, 0.2365, 0], ["Se", "4j", 0.5, 0, 0.2118]], "relaxed_in": "r²SCAN", "before_relaxation": {"source": "a calculated one from the Alexandria database", "space_group": "Immm", "cell": {"a": 3.393, "b": 4.865, "c": 12.143}, "sites": [["Ti", "4i", 0, 0, 0.3769], ["P", "4g", 0, 0.2378, 0], ["Se", "4j", 0.5, 0, 0.2107]]}}, "notes_on_the_results": {"notes": ["Through its 4 P and 4 Se, Ti shares faces with 3 Ti, edges with 6 Ti, and corners with 2 Ti.", "The formation energy is relative to ω-Ti (lower in r²SCAN than its usual form), black P (measured enthalpies usually start from red P or else from white P, which lies higher) and trigonal Se.", "No lower state came from starting with parallel spins.", "It has no gap, as the valence and conduction bands overlap, by at least 0.39 eV."]}, "run_times": {"relaxation_and_ground_state": ["The learned potential PET-MAD, first guess at the structure, which DFT may not use (6 atoms): 15 s on 4 vCPUs (AMD EPYC).", "r²SCAN single point, 5 runs (6 atoms): from 11 s (96 k-points, spin-polarised) to 24 s (800 k-points) on 4 vCPUs (Intel Xeon), summing to 87 s.", "r²SCAN relaxation (6 atoms, 384 k-points, 6 steps): 20 s on 4 vCPUs (Intel Xeon).", "r²SCAN relaxation (6 atoms, 800 k-points, 3 steps): 5 s on 16 vCPUs (AMD EPYC).", "r²SCAN single point with band energies, 2 runs (6 atoms, 480 k-points): 5 s (bands at 408 k-points) and 12 s (bands at 1,338 k-points) on 16 vCPUs.", "r²SCAN single point with band energies, 2 runs (6 atoms, 480 k-points): 16 s (bands at 7 k-points) and 17 s (bands at 12 k-points) on 4 vCPUs (Intel Xeon).", "Together these used 16 vCPU-minutes."]}}